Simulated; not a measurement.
{"formula": "KInP2O7", "space_group": "P2_1/c", "property": "Bader charges", "method": {"name": "r²SCAN, with Bader's analysis of the density", "program": "our DFT code", "known_error": "In our tests on over 100 crystals, our DFT code's and VASP's mean charges of an element differed by 0.01 e in the median, and by about 0.3 e at most, in perchlorates, where our DFT code's match a calculation with all the electrons."}, "notes": ["Sites are numbered by element in the order of the structure's list, and are given only where an element's atoms differ by 0.05 e or more.", "A Bader charge is not an oxidation state: in a salt it's usually smaller, and in an alloy it also counts how the atoms share the space.", "Our own script averages the atoms' charges, and gives any maximum of the density on a bond between two like atoms of a non-metal or metalloid to those atoms.", "The remaining notes are on the crystal's structure and ground state.", "The gap in r²SCAN is typically 20 to 30% too narrow, by our tests."], "structure": {"cell": {"a": 7.421, "b": 10.495, "c": 8.462, "beta": 106.81}, "sites": [["K", "4e", 0.1717, 0.1781, 0.0604], ["In", "4e", 0.2351, 0.5983, 0.2576], ["P", "4e", 0.1293, 0.6013, 0.8227], ["P", "4e", 0.4446, 0.6411, 0.6945], ["O", "4e", 0.0109, 0.0027, 0.2156], ["O", "4e", 0.0689, 0.7316, 0.7448], ["O", "4e", 0.1285, 0.5968, 0.999], ["O", "4e", 0.3235, 0.6075, 0.5229], ["O", "4e", 0.3427, 0.5757, 0.8192], ["O", "4e", 0.3586, 0.0846, 0.7611], ["O", "4e", 0.4623, 0.717, 0.2359]], "relaxed_in": "r²SCAN", "starting_structure": "a measured one from the Crystallography Open Database"}, "values": {"mean_charges_e": {"K": 0.9, "In": 2.15, "P": 3.88, "O": -1.55}, "charges_of_unlike_sites_e": {"O1": -1.53, "O2": -1.54, "O3": -1.54, "O4": -1.55, "O5": -1.61, "O6": -1.53, "O7": -1.53}, "mean_basin_volumes_Å3": {"K": 20.5, "In": 11.2, "P": 2.8, "O": 16.5}}, "ground_state": {"method": "r²SCAN", "program": "our DFT code", "energy_above_hull_meV_per_atom": 0, "magnetic_order": "none"}, "notes_on_the_results": {"notes": ["The basins leave out 3% of the cell, where the density is under 0.001 electrons per bohr³."]}, "run_times": {"this_property": ["Our DFT code, r²SCAN single point with Bader charges (44 atoms, 60 k-points): 34 s on 16 vCPUs (AMD EPYC)."]}}